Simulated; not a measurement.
{"formula": "BaGeWO6", "space_group": "P-31c", "property": "electric field gradients and quadrupole couplings", "method": {"name": "r²SCAN", "program": "dft", "known_error": "In our tests on 74 crystals, 83 quadrupole couplings of various elements lay typically 10% from the measured ones, and within 25% four times in five, though small ones can be far off."}, "notes": ["The gradients are for atoms at rest. Vzz is the tensor's principal value of largest size. A coupling is the size of eQVzz/h, for the isotope's tabulated quadrupole moment Q (Stone, IAEA, INDC(NDS)-0833, 2021).", "Spin–orbit coupling is left out, which can move the gradients at and beside W. In our tests it moved some heavy elements' by next to nothing, and Bi's in Bi₂Se₃ by over half.", "We haven't compared a gradient at W with measurement, so the known error doesn't cover it.", "The remaining notes are on the crystal's structure and ground state.", "The gap in r²SCAN is typically 20 to 30% too narrow, by our tests."], "values": {"sites": {"Ba": {"Vzz_1e21_V_per_m2": -8.7, "asymmetry": 0.0, "isotope": "137Ba", "quadrupole_coupling_size_MHz": 49.6, "highest_NQR_line_MHz": 24.8}, "Ge": {"Vzz_1e21_V_per_m2": -1.39, "asymmetry": 0.0, "isotope": "73Ge", "quadrupole_coupling_size_MHz": 6.59, "highest_NQR_line_MHz": 1.1}, "W": {"Vzz_1e21_V_per_m2": 3.04, "asymmetry": 0.0}, "O": {"Vzz_1e21_V_per_m2": 4.3, "asymmetry": 0.36, "Vzz_axis": "at 31° to its shortest bond (to Ge)", "isotope": "17O", "quadrupole_coupling_size_MHz": 2.66, "highest_NQR_line_MHz": 0.78}}}, "structure": {"cell": {"a": 5.139, "c": 11.452}, "sites": [["Ba", "2b", 0, 0, 0], ["Ge", "2c", "1/3", "2/3", 0.25], ["W", "2d", "2/3", "1/3", 0.25], ["O", "12i", 0.0031, 0.3982, 0.1556]], "relaxed_in": "r²SCAN", "starting_structure": "a calculated one from the Alexandria database"}, "ground_state": {"method": "r²SCAN", "program": "dft", "energy_above_hull_meV_per_atom": 82, "magnetic_order": "none"}, "notes_on_the_results": {"notes": ["By Löwdin's projections, O's p orbital along the axis of Vzz holds 1.58 electrons, and the two across it 1.68 each on average. These counts move charge from anions to cations, so they compare only between sites with like neighbours, and to about 0.03 electron. In our tests an imbalance of under 0.2 electron followed the gradient poorly."]}, "run_times": {"this_property": ["r²SCAN single point with electric field gradients (18 atoms, 256 k-points): 16 s on 4 vCPUs (AMD EPYC).", "r²SCAN single point (18 atoms, 256 k-points): 26 s on 4 vCPUs (AMD EPYC).", "Together these used 2.8 vCPU-minutes."]}}